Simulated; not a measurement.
{"formula": "CdSe", "space_group": "Fm-3m", "property": "optical response and colour of a metal", "method": {"name": "r²SCAN", "program": "dft", "known_error": "In our tests on 21 metals, its reflectance near 633 nm missed the measured one by 4 percentage points in the median, but by 19 to 28 in copper, TiN and AuAl₂, and in an earlier test by 38 in VN."}, "notes": ["The spectrum is that of independent particles, without local fields or spin–orbit coupling. The free electrons' damping isn't calculated, but taken as 0.1 eV. The transitions between bands are smeared by 0.1 eV, and their lifetimes, which would smooth peaks and dips, are left out.", "A reflectance is a flat surface's at normal incidence, and the colour is that of its mirror reflection in daylight. They and ε are means over polarisations. The film is free-standing and has that mean ε, and the sunlight is AM1.5G. The sphere is far smaller than the wavelength, and a value for a range is a mean over photon energy.", "The remaining notes are on the crystal's structure and ground state.", "A real form can lie above another if it is made at high pressure or temperature. DFT can also misrank two forms, as r²SCAN puts rutile above anatase, and hcp Co above bcc."], "caution": "Some of these results are doubtful; see the notes after them.", "structure": {"cell": {"a": 5.686}, "sites": [["Cd", "4a", 0, 0, 0], ["Se", "4b", 0.5, 0.5, 0.5]], "relaxed_in": "r²SCAN", "starting_structure": "a calculated one from the Materials Project"}, "values": {"unscreened_plasma_energy_of_free_electrons_eV": null, "lowest_plasmon_eV": null, "interband_onset_eV": 1.84, "reflectance_percent": {"450 nm": 36, "550 nm": 35, "633 nm": 32, "650 nm": 32}, "permittivity_at_633_nm": {"ε1": 13, "ε2": 1.1}, "interband_ε2": {"0.5 eV": 0.0, "0.75 eV": 0.0, "1 eV": 0.0, "1.25 eV": 0.0, "1.5 eV": 0.15, "2 eV": 1.2, "3 eV": 7.0, "5 eV": 6.8}, "colour_CIELAB": {"L*": 65, "a*": -2, "b*": -2, "C*": 3}, "sunlight_absorbed_by_an_opaque_piece_percent": 68, "daylight_through_a_10_nm_film_percent": 55, "absorption_of_a_small_sphere_in_water_um2_per_um3": {"400 to 700 nm": 3.2, "700 to 1350 nm": 0.14}, "mean_interband_ε2_from_800_to_2500_nm": 0.02}, "ground_state": {"method": "r²SCAN", "program": "dft", "energy_above_hull_meV_per_atom": 104, "magnetic_order": "none"}, "notes_on_the_results": {"notes": ["In this method it is a semimetal, whose few free carriers depend on how the Fermi level is smeared. Their plasma energy comes out under 0.1 eV, which is too rough to count as a value, and the plasmon gets none either.", "Up to 8 eV, the mean ε₂ of the transitions between bands has a local peak of 23 at 4.4 eV. It first reaches 1 at 1.84 eV.", "The absorption of a small sphere of it in water has no strong, clear peak between 0.5 and 5 eV, but rises to 78 μm² per μm³ by 5 eV. The sphere's plasmon needs ε₁ near −3.5 and a small ε₂.", "The remaining notes are on the crystal's structure and ground state.", "The crystal lies 104 meV per atom above another structure of this formula, a measured one (COD 9016056) in space group P6_3mc.", "The ground state's bands, in r²SCAN, touch or overlap only slightly, and that functional can close a real gap."]}, "run_times": {"this_property": ["r²SCAN single point with independent-particle optics (2 atoms, 11×11×11 k-mesh, 14 empty bands): 7 s on 4 vCPUs (AMD EPYC)."]}}